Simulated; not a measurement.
{"formula": "Li3Bi", "space_group": "Fm-3m", "property": "spin–orbit splittings at the band edges", "method": {"name": "r²SCAN with spin–orbit coupling", "program": "dft", "known_error": "In our tests on 11 semiconductors with no atom heavier than tellurium, r²SCAN's split-off energies were typically 5% under the measured ones (in Carrier and Wei, arXiv:cond-mat/0403409), while its gaps are usually too narrow, and its spin splittings have had only one test against measurement (Sakano et al., arXiv:1205.3005)."}, "notes": ["The bands, and so the gap, were made self-consistent with spin–orbit coupling, with no atom moved.", "The crystal has an inversion, which with time reversal keeps every level twofold, so no band's spins are split.", "The remaining notes are on the crystal's structure and ground state.", "A real form can lie above another if it is made at high pressure or temperature. DFT can also misrank two forms, as r²SCAN puts rutile above anatase, and hcp Co above bcc.", "Without spin–orbit coupling, the gap in r²SCAN of a compound of Pb, Bi or Po can be far wider than the real one, as it is in PbTe and Bi₂Te₃.", "With spin–orbit coupling a gap in r²SCAN is usually too narrow, so it needn't be nearer the real one than the gap without."], "caution": "Some of these results are doubtful; see the notes after them.", "structure": {"cell": {"a": 6.701}, "sites": [["Li", "4a", 0, 0, 0], ["Li", "8c", 0.25, 0.25, 0.25], ["Bi", "4b", 0.5, 0.5, 0.5]], "relaxed_in": "r²SCAN", "starting_structure": "a calculated one from the Materials Project"}, "values": {"r²SCAN_gap_without_the_coupling_eV": 0.76, "r²SCAN_gap_with_the_coupling_eV": 0.2, "valence_top_at": "Γ", "conduction_bottom_at": "X", "valence_spin_splitting_meV": 0, "valence_spin_splitting_coefficient_α_eV_Å": 0, "conduction_spin_splitting_meV": 0, "conduction_spin_splitting_coefficient_α_eV_Å": 0}, "measured": ["Measured: band gap 0.7 eV (thermal gap)."], "ground_state": {"method": "r²SCAN", "program": "dft", "energy_above_hull_meV_per_atom": 7, "magnetic_order": "none"}, "notes_on_the_results": {"notes": ["In so narrow a gap the coupling may have inverted the bands, which this calculation doesn't check.", "Without the coupling, neither edge is a threefold level that lies clear of the other bands, so no split-off energy is given.", "The remaining notes are on the crystal's structure and ground state.", "The crystal lies 7 meV per atom above another structure of this formula, one from the Materials Project in space group P6_3/mmc."]}, "run_times": {"this_property": ["r²SCAN+SOC single point with band energies (4 atoms, 6×6×6 k-mesh, with a search for the band edges over many further k-points): 6 s on 4 vCPUs (AMD EPYC)."]}}